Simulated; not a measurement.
{"formula": "Ba2GaTe", "space_group": "Cmcm", "property": "plasma frequency and Fermi velocity", "method": {"name": "r²SCAN+rVV10", "program": "The DFT code and BoltzTraP2 26.3.1", "known_error": "In our tests on 28 metals, its plasma frequencies missed the measured ones by 13% in the median and were mostly too high, most of all in the magnets Fe and FeSn, at 1.7 and 2.6 times the measured."}, "notes": ["BoltzTraP2 interpolated the bands from 252 irreducible k-points. The sums over the Fermi surface are at 300 K, without spin–orbit coupling. The plasma frequency is Drude's, unscreened. All electrons are taken to have one mean free path λ, which isn't calculated. Correlations that make electrons heavier are left out.", "These are the figures of the magnetic order that is given, and can change much with that order.", "The remaining notes are on the crystal's structure and ground state.", "r²SCAN+rVV10 can give a metal moments that are too large, or that the real one lacks, and can choose the wrong order."], "caution": "Some of these results are doubtful; see the notes after them.", "values": {"plasma_frequency_eV": 0.37, "rms_fermi_velocity_1e5_m_per_s": 1.91, "resistivity_times_mean_free_path_1e-16_ohm_m2": 834, "lowest_plasma_frequency_eV": 0.11, "highest_plasma_frequency_eV": 0.5, "resistivity_times_mean_free_path_along_best_axis_1e-16_ohm_m2": 526, "resistivity_times_mean_free_path_along_worst_axis_1e-16_ohm_m2": null}, "structure": {"cell": {"a": 4.91, "b": 27.422, "c": 4.785}, "sites": [["Ba", "4c", 0, 0.0633, 0.25], ["Ba", "4c", 0, 0.3172, 0.25], ["Ga", "4c", 0, 0.4705, 0.25], ["Te", "4c", 0, 0.1897, 0.25]], "relaxed_in": "r²SCAN+rVV10", "starting_structure": "a calculated one from the Alexandria database"}, "ground_state": {"method": "r²SCAN+rVV10", "program": "dft", "energy_above_hull_meV_per_atom": 67, "magnetic_order": "antiferromagnetic"}, "notes_on_the_results": {"notes": ["The plasma frequency is 0.50 eV along c, 0.39 along a and 0.11 along b, with a root mean square of 0.37. On their own k-mesh, these sums have 0.058 states per eV and atom at the Fermi level.", "The resistivity times λ is 526 × 10⁻¹⁶ Ω m² along c, 646 along a and 6800 along b, with a harmonic mean of 834. A product of over 999 isn't given as a value, since it is only rough, and the k-mesh's noise can make it far too low.", "A plasma frequency under 0.2 eV may be mostly the k-mesh's noise.", "In this method it has few carriers, whose number rests on a slight overlap of the bands, so these figures are only rough.", "The remaining notes are on the crystal's structure and ground state.", "Against the structure on which the magnetic orders were first compared, the lowest one's relaxation strains the crystal by up to 2.6% and shifts atoms by up to 0.10 Å.", "The ground state's bands, in r²SCAN+rVV10, touch or overlap only slightly, and that functional can close a real gap."]}, "run_times": {"this_property": ["r²SCAN+rVV10 single point with band energies, 5 runs (16 atoms, 140 k-points, spin-polarised): from 41 s (bands at 39 k-points) to 2.1 min (bands at 320 k-points) on 16 vCPUs (AMD EPYC), summing to 7.3 min.", "BoltzTraP2, band interpolation and Boltzmann transport, 3 runs (16 atoms, 14 bands): from 2 s (39 irreducible k-points) to 3 s (252 irreducible k-points) on 4 vCPUs (AMD EPYC), summing to 7 s.", "Together these used 1.9 vCPU-hours."]}}